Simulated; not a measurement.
{"formula": "RhAu3Zn7", "space_group": "Cmcm", "property": "Bader charges", "method": {"name": "r²SCAN, with Bader's analysis of the density", "program": "our DFT code", "known_error": "In our tests on over 100 crystals, our DFT code's and VASP's mean charges of an element differed by 0.01 e in the median, and by about 0.3 e at most, in perchlorates, where our DFT code's match a calculation with all the electrons."}, "notes": ["Sites are numbered by element in the order of the structure's list, and are given only where an element's atoms differ by 0.05 e or more.", "A Bader charge is not an oxidation state: in a salt it's usually smaller, and in an alloy it also counts how the atoms share the space.", "Our own script averages the atoms' charges, and gives any maximum of the density on a bond between two like atoms of a non-metal or metalloid to those atoms.", "Electrons between the atoms, as in an electride, count as an atom's unless the density has a maximum there.", "The values leave out spin–orbit coupling."], "values": {"mean_charges_e": {"Rh": -0.65, "Au": -0.68, "Zn": 0.38}, "charges_of_unlike_sites_e": {"Zn1": 0.5, "Zn2": 0.24, "Zn3": 0.4, "Zn4": 0.45}, "mean_basin_volumes_Å3": {"Rh": 17.1, "Au": 20.6, "Zn": 12.8}}, "structure": {"cell": {"a": 2.854, "b": 21.483, "c": 11.011}, "sites": [["Rh", "4c", 0, 0.091, 0.25], ["Au", "4c", 0, 0.2371, 0.25], ["Au", "8f", 0, 0.0843, 0.5614], ["Zn", "4c", 0, 0.3712, 0.25], ["Zn", "8f", 0, 0.2104, 0.5718], ["Zn", "8f", 0, 0.3448, 0.6037], ["Zn", "8f", 0, 0.4834, 0.6245]], "relaxed_in": "r²SCAN", "starting_structure": "a calculated one from the Alexandria database"}, "ground_state": {"method": "r²SCAN", "program": "our DFT code", "energy_above_hull_meV_per_atom": 65, "magnetic_order": "none"}, "run_times": {"this_property": ["Our DFT code, r²SCAN single point with Bader charges (22 atoms, 320 k-points): 66 s on 16 vCPUs (Intel Xeon)."]}}